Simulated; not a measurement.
{"reaction": "MoCl3 → MoCl2 + Cl", "what": "Loss of Cl from molybdenum trichloride as a radical, in the gas", "about": "Each species is calculated as one uncharged molecule in vacuum, in its lowest form found, whatever its form in a real solid, liquid or vapour. Molecules are chosen to fill series, and some have never been made.", "series": ["Loss of Cl from MCl3 as a radical, in the gas", "Loss of X from MoX3 as a radical, in the gas", "Loss of Cl from MoClₙ as a radical, in the gas"], "method": {"program": "The DFT code, in Gaussian basis sets, with all electrons and scalar relativity (X2C).", "structures": "Shapes, conformers and spins were searched with the learned potential OrbMol-v2. The lowest few of each spin were then relaxed in PBE0-D3(BJ), which also gave the harmonic vibrations. That used x2c-TZVPPall on C and H, and the energies' basis on other atoms.", "energies": "Single points on those structures, each with a search for lower electronic states, in x2c-TZVPPall (quadruple zeta from K on) with added diffuse functions, and with no counterpoise correction. Open shells are unrestricted, and so is a singlet where that lowers it. Each species has the spin that is lowest in ωB97M-V, which is the main method. ωB97M(2) is a double hybrid. Its second-order term can fail badly for a partly filled d shell, above all in the first row.", "CCSD(T)": "On restricted Hartree–Fock orbitals, in x2c-TZVPPall, plus MP2's change on going to x2c-QZVPPall with added diffuse functions. Hf to Hg instead have cc-pwCVTZ-PP and cc-pwCVQZ-PP, with core potentials. The valence is correlated, with any shells just under it, and the rest is frozen. It isn't extrapolated to a complete basis.", "thermal_terms": "An ideal gas at 1 bar, of rigid rotors with PBE0-D3(BJ)'s unscaled harmonic vibrations. The entropy of modes under about 100 cm⁻¹ is damped by Grimme's formula. Only one conformer counts, so entropies and free energies of floppy molecules are rough. All the methods share these terms, and the spin–orbit shift.", "charges_and_bond_orders": "Intrinsic charges and spin populations come from the DFT code's own form of intrinsic atomic orbitals, and bond orders are Wiberg–Mayer indices in similar orbitals.", "spin_orbit_coupling": "Its shift is that of self-consistent two-component PBE0, in a triple-zeta basis with spin–orbit core potentials on heavy atoms. A light degenerate radical has its first-order lowering instead, and a free F, Cl or Br atom has its hydride's shift plus that lowering (an atom's from the DFT code's built-in PBE atom)."}, "check_against_measurements": "On 30 measured transition metals' bond enthalpies (nearly all to F, Cl or methyl, and none of them to Zr or Hf), ωB97M-V is off by a mean of 18 kJ/mol (4.8%), and passes the marks that were set beforehand. Its changes between like molecules are 23% off, and 47 of the 49 clear ones have the right sign. The other methods' mean errors are PBE0-D3(BJ) 3.7%, r²SCAN-D4 6.2%, ωB97M(2) 5.3%, CCSD(T) 3.8% on 25. CCSD(T)'s leaves out 1 case with a free Cu atom or opposed spins, withheld by a rule made after this check showed that such values can be far off.", "check_of_the_search": "Of 139 random reactions that were searched again, with 2.5 times the effort and other random starts, 0 of 263 species and 2 of 32 saddles came out over 4 kJ/mol lower. The largest fall in a barrier was 41 kJ/mol (13%). The reaction enthalpies moved by a mean of 0.1 kJ/mol (0.04%). That leaves out 1 whose repeat hadn't ended.", "products_less_reactants": {"enthalpy_at_298_K_kJ_per_mol": {"ωB97M-V": 383.2, "PBE0-D3(BJ)": 385.0, "r²SCAN-D4": 393.8, "ωB97M(2)": 386.7, "CCSD(T)": 378.0}, "agreement": "The 5 values agree on its sign. They span 16 kJ/mol, or 4% of ωB97M-V's.", "its_parts_kJ_per_mol": {"ωB97M-V electronic energy": 389.2, "spin–orbit shift": -3.7, "PBE0-D3(BJ) zero-point energy": -4.0, "heating to 298 K": 1.7}, "PBE0-D3(BJ)_entropy_at_298_K_J_per_mol_K": 135, "ωB97M-V_Gibbs_energy_at_1_bar_kJ_per_mol": {"298 K": 343, "500 K": 315, "700 K": 287}, "D3(BJ)_dispersion's_part_of_PBE0's_value_kJ_per_mol": 6.5}, "the_broken_bond_in_PBE0-D3(BJ)": {"ligand": "Cl", "distances_Å": {"Mo–Cl": 2.239}, "bond_order": 0.98, "relaxed_force_constant_N_per_m": 265, "ligand's_intrinsic_charge_e": -0.34, "ligand's_Bader_charge_e": -0.52, "electronic_energy_to_part_the_unrelaxed_fragments_kJ_per_mol": 393, "their_relaxation_afterwards_kJ_per_mol": {"the rest": -3, "the ligand": 0}}, "ceilings_on_the_rate": {"method": "A rough ceiling, as no path was searched: the equilibrium constant, times the rate at which the two products would rejoin if every collision of hard spheres 5 Å across did so, and at most kT/h. A barrier to rejoining, a change of spin or the need to line up makes the real rate lower, perhaps by powers of ten. It's the forward rate alone, in the high-pressure limit, so a small molecule at a reactor's pressure can be far slower, and a surface far faster. The rates aren't checked against measurements, and an error of 10 kJ/mol changes one 8-fold at 300 °C. The methods share their entropies, whose error can be tenfold too, and isn't in the spread.", "200 °C": {"log10_of_the_rate_per_s": {"ωB97M-V": -25.3, "PBE0-D3(BJ)": -25.5, "r²SCAN-D4": -26.5, "ωB97M(2)": -25.7, "CCSD(T)": -24.8}, "spread_across_methods_in_powers_of_ten": 1.7, "in_ωB97M-V": {"set_by": "the products' parting", "ΔH_kJ_per_mol": 383, "log10_of_the_prefactor_of_exp(−ΔH/RT)_per_s": 17.0}}, "300 °C": {"log10_of_the_rate_per_s": {"ωB97M-V": -18.0, "PBE0-D3(BJ)": -18.1, "r²SCAN-D4": -18.9, "ωB97M(2)": -18.3, "CCSD(T)": -17.5}, "spread_across_methods_in_powers_of_ten": 1.4, "in_ωB97M-V": {"set_by": "the products' parting", "ΔH_kJ_per_mol": 383, "log10_of_the_prefactor_of_exp(−ΔH/RT)_per_s": 17.0}}, "400 °C": {"log10_of_the_rate_per_s": {"ωB97M-V": -12.8, "PBE0-D3(BJ)": -12.9, "r²SCAN-D4": -13.6, "ωB97M(2)": -13.0, "CCSD(T)": -12.4}, "spread_across_methods_in_powers_of_ten": 1.2, "in_ωB97M-V": {"set_by": "the products' parting", "ΔH_kJ_per_mol": 383, "log10_of_the_prefactor_of_exp(−ΔH/RT)_per_s": 16.9}}}, "species": [{"species": "MoCl3", "name": "molybdenum trichloride", "formula": "Cl3Mo", "spin": "quartet", "⟨S²⟩_in_ωB97M-V": 3.764, "spins_tried": ["doublet", "quartet"], "electronic_energies_of_other_low_spins_over_this_one_kJ_per_mol": {"broken-symmetry doublet (a mixture of spins, with ⟨S²⟩ = 1.70 in ωB97M-V)": {"ωB97M-V": 62.2, "PBE0-D3(BJ)": 64.0, "r²SCAN-D4": 52.4, "ωB97M(2)": 66.1}}, "starts_relaxed": {"by the learned potential": 22, "by DFT, until clearly higher": 10}, "in_PBE0-D3(BJ)": {"bonds_to_the_centre": [{"ligand": "Cl", "count": 3, "distances_Å": {"Mo–Cl": 2.239}, "bond_order": 0.98, "relaxed_force_constant_N_per_m": 265, "ligand's_intrinsic_charge_e": -0.34}], "angles_degrees": {"Cl–Mo–Cl": [120]}, "centre's_charge_e": {"intrinsic": 1.01, "Bader": 1.56}, "centre's_intrinsic_spin_population": 2.93, "dipole_moment_D": 0.0, "highest_filled_level_eV": -7.32, "orbital_gap_eV": 3.84, "zero_point_energy_kJ_per_mol": 9.2, "entropy_at_298_K_J_per_mol_K": 345, "strongest_harmonic_infrared_bands_[cm⁻¹,km/mol]": [[444, 205]], "atoms_Å": "Mo 0.000 0.000 0.000; Cl 1.076 -1.311 -1.461; Cl 0.026 2.223 -0.260; Cl -1.102 -0.912 1.721"}}, {"species": "MoCl2", "name": "molybdenum dichloride", "formula": "Cl2Mo", "spin": "quintet", "⟨S²⟩_in_ωB97M-V": 6.014, "spins_tried": ["singlet", "triplet", "quintet"], "starts_relaxed": {"by the learned potential": 26, "by DFT, until clearly higher": 9}, "in_PBE0-D3(BJ)": {"bonds_to_the_centre": [{"ligand": "Cl", "count": 2, "distances_Å": {"Mo–Cl": 2.263}, "bond_order": 0.94, "relaxed_force_constant_N_per_m": 241, "ligand's_intrinsic_charge_e": -0.41}], "angles_degrees": {"Cl–Mo–Cl": [130]}, "centre's_charge_e": {"intrinsic": 0.82, "Bader": 1.15}, "centre's_intrinsic_spin_population": 3.93, "dipole_moment_D": 2.56, "highest_filled_level_eV": -6.72, "orbital_gap_eV": 3.21, "zero_point_energy_kJ_per_mol": 5.2, "entropy_at_298_K_J_per_mol_K": 314, "strongest_harmonic_infrared_bands_[cm⁻¹,km/mol]": [[375, 20], [419, 106]], "atoms_Å": "Mo 0.000 0.000 0.000; Cl 1.578 1.509 -0.592; Cl -2.187 -0.127 -0.564"}}, {"species": "Cl", "name": "chlorine atom", "formula": "Cl", "smiles": "[Cl]", "spin": "doublet", "⟨S²⟩_in_ωB97M-V": 0.752}], "run_times": ["search over shapes, conformers and spins, with the learned potential OrbMol-v2, 2 runs (3 to 4 atoms): 10 to 19 s each on 4 vCPUs (AMD EPYC).", "PBE0-D3(BJ) relaxations and vibrations, in the DFT code, 3 runs (1 to 4 atoms): 5 to 1,674 s each on 4 vCPUs (AMD EPYC, Intel Xeon).", "single points in four functionals, with PBE0's charges and bond orders, in the DFT code, 4 runs (1 to 4 atoms): 7 to 195 s each on 4 vCPUs (AMD EPYC, Intel Xeon).", "PBE0 single points without and with spin–orbit coupling, in the DFT code, 3 runs (2 to 4 atoms): 3 to 34 s each on 4 vCPUs (AMD EPYC).", "CCSD(T) in a triple-zeta basis, and MP2 in a quadruple-zeta one, in the DFT code, 2 runs (3 to 4 atoms): 31 to 115 s each on 8 vCPUs (AMD EPYC).", "CCSD(T) in a triple-zeta basis, and MP2 in a quadruple-zeta one, in the DFT code (1 atoms): 4 s on 4 vCPUs (AMD EPYC).", "PBE0-D3(BJ) single points of the two unrelaxed fragments, in the DFT code (3 atoms): 10 s on 4 vCPUs (AMD EPYC)."]}